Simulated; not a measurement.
{"formula": "Sc12Ni6Sn", "space_group": "Im-3", "property": "relaxed structure and formation energy", "method": {"name": "r²SCAN", "program": "dft", "known_error": "On alloys and other crystals with few anions or none in our tests, it missed measured formation enthalpies by 0.05 eV per atom and volumes by 1.5% on average. Its competing phases and elements may have used any of our builds. Put on one zero, their energies agreed within 0.13 meV per atom in nine of ten, but about one magnetic run in fifty ended in another state."}, "notes": ["A learned potential took the relaxation's first steps, and DFT finished it. No distortion of lower symmetry was looked for, except any that an order of spins or orbitals brings, so the crystal may be unstable against one.", "The values with spin–orbit coupling rest on a further run, with no atom moved and the spins started along c. All the others leave it out.", "The hull is built from a list of measured and predicted phases of these elements, in the same method. Most of those were relaxed by a learned potential and then loosely by DFT, which in a few left the potential's cell as it was.", "In our tests the cohesive energies of 22 transition metals missed by 0.4 eV per atom on average, and a compound carries its elements' errors in proportion.", "The states at the Fermi level are averaged over about 0.1 eV.", "The formation energy is relative to hcp Sc (ferromagnetic in r²SCAN, unlike the real metal; the moments lower that metal by about 40 meV per Sc atom), ferromagnetic fcc Ni and grey Sn.", "Our list of phases has no other structure of this formula, so none was compared.", "r²SCAN puts grey tin, the reference for Sn, about 0.1 eV per atom too far below white tin, the metal (against the real difference in Mehl et al., arXiv:2010.07168). So a metal's formation energy can be about 0.1 eV too high for each Sn atom, as our fit to measured intermetallics also finds, with a wide scatter. That changes its energy above the hull only where elemental Sn is a competing phase."], "caution": "Some of these results are doubtful; see the notes after them.", "structure": {"cell": {"a": 9.019}, "sites": [["Sc", "24g", 0, 0.1895, 0.2996], ["Ni", "12e", 0.1299, 0, 0.5], ["Sn", "2a", 0, 0, 0]], "relaxed_in": "r²SCAN", "before_relaxation": {"source": "a calculated one from the Alexandria database", "space_group": "Im-3", "cell": {"a": 9.053}, "sites": [["Sc", "24g", 0, 0.1888, 0.2982], ["Ni", "12e", 0.1311, 0, 0.5], ["Sn", "2a", 0, 0, 0]]}}, "values": {"formation_energy_eV_per_atom": -0.419, "energy_above_hull_meV_per_atom": 10, "cohesive_energy_eV_per_atom": 4.6, "band_gap_eV": 0.0, "states_at_fermi_level_per_eV_per_atom": 1.07, "unenhanced_sommerfeld_coefficient_mJ_per_K2_per_mol_of_atoms": 2.53, "density_g_per_cm3": 4.57, "volume_Å3_per_atom": 19.31, "magnetic_order": "ferromagnetic", "kind_of_order_is_decided_in_this_method": false, "net_moment_μB_per_formula_unit": 1.46, "formation_energy_with_spin_orbit_eV_per_atom": -0.419, "band_gap_with_spin_orbit_eV": 0.0, "states_at_fermi_level_with_spin_orbit_per_eV_per_atom": 1.07, "dimensions_of_bonding": 3, "is_polar": false, "nearest_neighbours_Å": {"Ni–Ni": 2.34, "Sc–Ni": 2.43, "Sc–Sn": 3.2}, "neighbours": {"Sc": "4 Ni (1 at 2.43, 2 at 2.75 and 1 at 3.19 Å), 1 Sn at 3.20 Å and 9 Sc (4 at 3.33, 4 at 3.35 and 1 at 3.42 Å)", "Ni": "1 Ni at 2.34 Å and 8 Sc (2 at 2.43, 4 at 2.75 and 2 at 3.19 Å)", "Sn": "12 Sc at 3.20 Å [icosahedron]"}, "lowest_mixture_of_other_formulas": [{"formula": "Sc12Ni5Sn", "space_group": "Immm", "share_of_atoms": 0.77, "formation_energy_eV_per_atom": -0.408, "structure_is_from": "Alexandria"}, {"formula": "ScNi", "space_group": "Pm-3m", "share_of_atoms": 0.204, "formation_energy_eV_per_atom": -0.466, "structure_is_from": "the Materials Project"}, {"formula": "Sc5Sn3", "space_group": "P6_3/mcm", "share_of_atoms": 0.026, "formation_energy_eV_per_atom": -0.753, "structure_is_from": "the Materials Project"}], "energy_above_that_mixture_meV_per_atom": 10}, "notes_on_the_results": {"notes": ["The relaxed crystal is itself among the listed phases, one from Alexandria.", "The magnetic order is undecided, since the lowest states are too close to rank with confidence. DFT often gives a metal weak moments that the real one lacks, so this one's may not be real."]}, "run_times": {"relaxation_and_ground_state": ["The learned potential PET-OMat, first guess at the structure, which DFT may not use (19 atoms): 8 s on 4 vCPUs (Intel Xeon).", "r²SCAN single point, 4 runs (19 atoms): from 11 s (5×5×5 k-mesh, light settings) to 24 s (108 k-points, spin-polarised, light settings) on 4 vCPUs (Intel Xeon), summing to 77 s.", "r²SCAN single point, 8 runs (spin-polarised): from 7 s to 55 s (both of those: 19 atoms, 5×5×5 k-mesh, light settings) on 16 vCPUs, summing to 3.3 min.", "r²SCAN relaxation (19 atoms, 5×5×5 k-mesh, spin-polarised, 5 steps): 16 s on 16 vCPUs (AMD EPYC).", "r²SCAN single point with band energies (19 atoms, 256 k-points, bands at 59 k-points, spin-polarised): 30 s on 16 vCPUs (AMD EPYC).", "r²SCAN single point with density of states (19 atoms, 4×4×4 k-mesh, 8×8×8 k-mesh for the density of states, spin-polarised): 15 s on 16 vCPUs (AMD EPYC).", "r²SCAN+SOC single point with density of states (19 atoms, 4×4×4 k-mesh, 8×8×8 k-mesh for the density of states): 2.3 min on 16 vCPUs (Intel Xeon).", "Together these used 1.9 vCPU-hours."]}}